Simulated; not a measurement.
{"formula": "CH4N3Rb", "space_group": "Pnma", "property": "Seebeck coefficient against doping and temperature", "of": {"carriers": "electrons"}, "method": {"name": "Boltzmann equation at a constant relaxation time, on r²SCAN's bands with spin–orbit coupling and without rVV10", "program": "The DFT code and BoltzTraP2 26.3.1", "known_error": "In our only tests with gaps over 1 eV in r²SCAN, on three oxides and TiCoSb, whose gaps reach 2.2 eV, it fell short of all 14 measured coefficients, typically by a third."}, "notes": ["BoltzTraP2 interpolated the bands from 118 k-points that symmetry leaves distinct, and misses further points near the edges by about 1 meV.", "Each mass is that of one parabolic band with as many electrons and the same conductivity or Seebeck coefficient.", "While one sign of carrier conducts, the coefficient depends on how the relaxation time changes with energy, and not on its length. The second set of values has scattering in proportion to the density of states, which in doped crystals missed measurements by more, nearly always falling short, and sometimes had the wrong sign.", "The highest power factor is sought among the dopings of 10¹⁷ to 10²¹ per cm³ that give the coefficient the carriers' own sign, and leave the Fermi level within 0.5 eV of the gap.", "Doping only moves the Fermi level in the static crystal's bands, which is crude at 10²¹ per cm³. Phonon drag and polarons are left out, and whether the crystal can be so doped or so heated isn't calculated.", "The remaining notes are on the crystal's structure and ground state.", "The gap in r²SCAN+rVV10 is typically 20 to 30% too narrow, by our tests."], "caution": "Some of these results are doubtful; see the notes after them.", "values": {"net_doping_per_cm3": [1e+18, 1e+19, 1e+20, 1e+21], "seebeck_coefficient_microvolt_per_K": {"300 K": [-682, -483, -287, -103], "600 K": [-745, -547, -348, -152], "900 K": [-773, -575, -376, -176]}, "seebeck_coefficient_with_scattering_by_density_of_states_microvolt_per_K": {"300 K": [-646, -448, -256, -97], "600 K": [-742, -543, -347, -164], "900 K": [-785, -586, -389, -195]}, "seebeck_coefficient_by_axis_microvolt_per_K": {"a": {"300 K": [-650, -451, -254, -62], "600 K": [-698, -500, -301, -98], "900 K": [-723, -525, -326, -123]}, "b": {"300 K": [-690, -491, -295, -110], "600 K": [-752, -554, -356, -158], "900 K": [-779, -581, -382, -181]}, "c": {"300 K": [-637, -438, -240, -42], "600 K": [-682, -484, -285, -80], "900 K": [-708, -509, -310, -106]}}, "conductivity_over_relaxation_time_1e18_per_ohm_m_s": {"300 K": [0.02, 0.2, 2.0, 18], "600 K": [0.018, 0.18, 1.8, 17], "900 K": [0.017, 0.17, 1.7, 16]}, "conductivity_over_relaxation_time_by_axis_1e18_per_ohm_m_s": {"a": {"300 K": [0.0052, 0.052, 0.5, 3.5], "600 K": [0.0035, 0.035, 0.34, 2.6], "900 K": [0.0026, 0.026, 0.25, 2.0]}, "b": {"300 K": [0.05, 0.5, 4.9, 49], "600 K": [0.048, 0.48, 4.8, 47], "900 K": [0.046, 0.46, 4.6, 45]}, "c": {"300 K": [0.0053, 0.052, 0.5, 3.0], "600 K": [0.0031, 0.031, 0.3, 2.0], "900 K": [0.0021, 0.021, 0.21, 1.5]}}, "fermi_level_above_the_conduction_band_bottom_eV": {"300 K": [-0.14, -0.08, -0.02, 0.07], "600 K": [-0.34, -0.22, -0.1, 0.05], "900 K": [-0.54, -0.36, -0.18, 0.02]}, "conductivity_mass_in_electron_masses": {"300 K": [1.4, 1.4, 1.4, 1.5], "600 K": [1.5, 1.5, 1.6, 1.6], "900 K": [1.7, 1.7, 1.7, 1.7]}, "seebeck_mass_in_electron_masses": {"300 K": [4.3, 4.3, 4.2, 3.7], "600 K": [3.5, 3.5, 3.5, 3.1], "900 K": [2.9, 2.9, 2.9, 2.6]}, "highest_power_factor_over_relaxation_time_1e10_W_per_m_K2_s": {"300 K": 23, "600 K": 41, "900 K": 51}, "doping_at_that_power_factor_per_cm3": {"300 K": 4e+20, "600 K": 7e+20, "900 K": 9e+20}, "seebeck_coefficient_at_that_power_factor_microvolt_per_K": {"300 K": -164, "600 K": -178, "900 K": -183}, "gap_of_these_bands_eV": 4.63}, "structure": {"cell": {"a": 6.871, "b": 6.976, "c": 7.408}, "sites": [["Rb", "4c", 0.0261, 0.25, 0.074], ["C", "4c", 0.1424, 0.25, 0.6275], ["N", "4c", 0.0198, 0.25, 0.48], ["N", "8d", 0.1969, 0.0765, 0.6861], ["H", "8d", 0.0476, 0.6262, 0.56], ["H", "8d", 0.2031, 0.593, 0.2866]], "relaxed_in": "r²SCAN+rVV10", "starting_structure": "a measured one from the Crystallography Open Database"}, "ground_state": {"method": "r²SCAN+rVV10", "program": "dft", "energy_above_hull_meV_per_atom": 0, "magnetic_order": "none"}, "notes_on_the_results": {"notes": ["The bands have a gap of 4.63 eV, against a gap of 4.63 eV without spin–orbit coupling.", "Within 0.3 eV of their bottom, the conduction bands have minima at the zone-boundary point k = (0.5, 0, 0.5) (one valley, shared by 2 bands) and at Γ (one valley, 0.01 eV higher). Here k is in the reciprocal axes of the conventional cell. Valleys with a barrier of under 15 meV between them count as one.", "The values without an axis are for grains of all orientations side by side. It can conduct under 5% as well along a and along c as it does at best, so the coefficient there is of little use."]}, "run_times": {"this_property": ["r²SCAN single point (36 atoms, 36 k-points): 13 s on 4 vCPUs (AMD EPYC).", "r²SCAN single point (36 atoms, 120 k-points): 9 s on 16 vCPUs (AMD EPYC).", "r²SCAN single point with band energies, 3 runs (36 atoms, 36 k-points): from 6 s (bands at 10 k-points) to 12 s (bands at 67 k-points) on 16 vCPUs (AMD EPYC), summing to 26 s.", "r²SCAN+SOC single point with band energies, 2 runs (36 atoms, 36 k-points): 22 s (bands at 30 k-points) and 58 s (bands at 120 k-points) on 16 vCPUs (AMD EPYC).", "BoltzTraP2, band interpolation and Boltzmann transport (36 atoms, 14 bands, 118 irreducible k-points): 4 s on 4 vCPUs (Intel Xeon).", "BoltzTraP2, band interpolation and search for valleys (36 atoms, 14 bands, 118 irreducible k-points): 2 s on 4 vCPUs (Intel Xeon).", "Together these used 32 vCPU-minutes."]}}